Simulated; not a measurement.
{"formula": "Nb2W5Mo5", "space_group": "C2/m", "property": "plasma frequency and Fermi velocity", "method": {"name": "r²SCAN", "program": "The DFT code and BoltzTraP2 26.3.1", "known_error": "In our tests on 28 metals, its plasma frequencies missed the measured ones by 13% in the median and were mostly too high, most of all in the magnets Fe and FeSn, at 1.7 and 2.6 times the measured."}, "notes": ["The sums over the Fermi surface are at 300 K, without spin–orbit coupling. The plasma frequency is Drude's, unscreened. All electrons are taken to have one mean free path λ, which isn't calculated. Correlations that make electrons heavier are left out."], "caution": "Some of these results are doubtful; see the notes after them.", "structure": {"cell": {"a": 9.546, "b": 4.495, "c": 9.532, "beta": 109.4}, "sites": [["Nb", "4i", 0.4167, 0, 0.7509], ["W", "2a", 0, 0, 0], ["W", "4i", 0.0858, 0, 0.7501], ["W", "4i", 0.1649, 0, 0.4985], ["Mo", "2d", 0, 0.5, 0.5], ["Mo", "4i", 0.251, 0, 0.2499], ["Mo", "4i", 0.3322, 0, 0.0013]], "relaxed_in": "r²SCAN", "starting_structure": "a calculated one from the Alexandria database"}, "values": {"plasma_frequency_eV": 6.69, "rms_fermi_velocity_1e5_m_per_s": 8.21, "resistivity_times_mean_free_path_1e-16_ohm_m2": 9.44, "lowest_plasma_frequency_eV": 6.57, "highest_plasma_frequency_eV": 6.78, "resistivity_times_mean_free_path_along_best_axis_1e-16_ohm_m2": 9.2, "resistivity_times_mean_free_path_along_worst_axis_1e-16_ohm_m2": 9.85}, "ground_state": {"method": "r²SCAN", "program": "dft", "energy_above_hull_meV_per_atom": 10, "magnetic_order": "none"}, "notes_on_the_results": {"notes": ["The plasma frequency is 6.78 eV along b, 6.72 at 18° from a and 6.57 at 18° from the normal to the ab plane, with a root mean square of 6.69. On their own k-mesh, these sums have 0.41 states per eV and atom at the Fermi level.", "The resistivity times λ is 9.20 × 10⁻¹⁶ Ω m² at 11° from a, 9.28 along b and 9.85 at 11° from the normal to the ab plane, with a harmonic mean of 9.44.", "A check of the slopes at some points suggests that the interpolation makes the plasma frequency about 3% too low."]}, "run_times": {"this_property": ["r²SCAN single point with band energies, 17 runs (12 atoms, 240 k-points): from 20 s (bands at 128 k-points) to 40 s (bands at 931 k-points) on 16 vCPUs, summing to 8.7 min.", "BoltzTraP2, band interpolation and Boltzmann transport, 4 runs (12 atoms): from 12 s (8 bands, 128 irreducible k-points) to 36 s (9 bands, 2,186 irreducible k-points) on 4 vCPUs (AMD EPYC), summing to 80 s.", "BoltzTraP2, band interpolation and Boltzmann transport (12 atoms, 9 bands, 6,516 irreducible k-points): 2.0 min on 32 vCPUs (AMD EPYC).", "Together these used 3.5 vCPU-hours."]}}